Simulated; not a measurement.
{"formula": "TbRu2Si2", "space_group": "I4/mmm", "property": "phonon-limited electrical resistivity", "method": {"name": "Harmonic phonons and their coupling to the electrons by linear response in r²SCAN, without spin–orbit coupling, and then the Boltzmann equation, whose result our own script scales to the converged plasma energy", "program": "our DFT code", "known_error": "In our tests it gave 0.35 to 1.6 times the measured resistivities of 37 compounds, and typically 0.85 times, but no crystal in those tests has 4f moments."}, "notes": ["The mesh of phonons stands for a supercell 12 Å wide. The electrons' smearing of 0.4 eV, with which the phonons were calculated, can hide a weak charge-density wave. For the sums over the Fermi surface, the phonons and their coupling were interpolated onto a much denser mesh.", "The resistivity that is given without an axis is the inverse of the conductivity's mean over directions, the mean free path is a mean too, and the plasma energy a root mean square.", "The 4f moments of Tb, which would scatter the carriers too, are left out.", "In our tests on 20 superconductors, λ in r²SCAN was typically 1.5 times the value inferred from experiment.", "The remaining notes are on the crystal's structure and ground state.", "Tb is calculated as trivalent, with its 4f electrons held in the core, so their moment and levels are left out. Its PAW file is pslibrary's, regenerated with an added f projector that was set by agreement with VASP."], "caution": "Some of these results are doubtful; see the notes after them.", "structure": {"cell": {"a": 4.167, "c": 9.544}, "sites": [["Tb", "2a", 0, 0, 0], ["Ru", "4d", 0, 0.5, 0.25], ["Si", "4e", 0, 0, 0.367]], "relaxed_in": "r²SCAN", "starting_structure": "a measured one from the Crystallography Open Database"}, "values": {"resistivity_300K_microohm_cm": 15, "resistivity_by_axis_300K_microohm_cm": {"a": 19, "c": 11}, "resistivity_rise_300K_percent_per_K": 0.38, "resistivity_77K_microohm_cm": 2.2, "resistivity_of_8nm_wire_along_best_of_three_axes_300K_microohm_cm": 21, "current_weighted_mean_free_path_300K_nm": 9.3, "drude_lifetime_300K_fs": 14, "electronic_thermal_conductivity_by_wiedemann_franz_300K_W_per_m_K": 49, "plasma_energy_eV": 4.8, "plasma_energy_by_axis_eV": {"a": 4.2, "c": 5.7}, "root_mean_square_fermi_speed_1e6_m_per_s": 0.59, "states_of_both_spins_at_fermi_level_per_eV_per_atom": 0.41, "electron_phonon_coupling_lambda": 0.29, "transport_electron_phonon_coupling": 0.31, "phonon_energy_below_which_half_of_the_transport_coupling_lies_meV": 16, "phonon_energy_below_which_half_of_the_resistivity_at_77K_lies_meV": 14}, "ground_state": {"method": "r²SCAN", "program": "our DFT code", "energy_above_hull_meV_per_atom": 0, "magnetic_order_without_4f_moments": "none"}, "notes_on_the_results": {"notes": ["In μΩ cm, the resistivity is 1207 times the transport coupling, λ_tr, over the square of the plasma energy in eV, times 0.93 for how fully 300 K excites the phonons, and times 0.99 for the rest: the current favours the states that scatter least, and the bands change within kT of the Fermi level. The rise with temperature and the value at 77 K are by Ziman's formula, which at 77 K lay 10 to 80% above the full Boltzmann equation in our tests.", "The wire is a square one along c, the best of three directions at right angles, whose walls scatter every electron diffusely. Wires in other directions may differ: in our two tests on cubic metals, they gave up to 7% more in NiAl, and about twice as much in ReO₃.", "The mean free path isn't scaled to the converged plasma energy, and its convergence with the mesh for the Fermi surface wasn't checked. With an eighth of the points on the mesh for the Fermi surface, the resistivity comes out within 1%, and the wire's differs by under 1%. The full mesh's density of states is within 3% of the converged one. The phonons' own mesh wasn't refined. At q = (0.5, 0, 0.5) in the reciprocal axes of the cell that is given, where a distortion would double the primitive cell, the phonons are merely interpolated, so an instability there could be missed."]}, "run_times": {"this_property": ["Our DFT code, r²SCAN single point, 2 runs (5 atoms): 5 s (128 k-points) and 9 s (1,152 k-points) on 4 vCPUs (AMD EPYC).", "Our DFT code, r²SCAN relaxation (5 atoms, 512 k-points, 3 steps): 11 s on 4 vCPUs (AMD EPYC).", "Our DFT code, r²SCAN DFPT electron–phonon coupling with its ground state, Boltzmann resistivity and Eliashberg equations (5 atoms, 432 k-points, 16-point q-mesh, 16,000-point fine k- and q-mesh): 29 min on 16 vCPUs (AMD EPYC).", "Together these used 7.7 vCPU-hours."]}}